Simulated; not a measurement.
{"property": "adsorption energy", "adsorbate": "SiMe2(NMe2)2", "adsorbate_name": "bis(dimethylamino)dimethylsilane", "adsorbate_formula": "C6H18N2Si", "surface": "bare hexagonal La₂O₃(0001)", "series": ["Adsorption of SiMe2(NMe2)2 on bare oxides, changing the oxide"], "definition": "The energy of the slab with one adsorbate, less those of the relaxed clean slab and the free adsorbate, so that a negative one means binding. It has no zero-point, thermal or spin–orbit term.", "method": "Plane-wave PAW DFT, with a dipole correction and Gaussian smearing of 0.01 eV, extrapolated to none. r²SCAN+rVV10 relaxed the slabs at a cutoff of 570 eV with the Γ point. rev-vdW-DF2, RPBE-D3, HSE06-D3 and ωB97M-V are self-consistent single points on those structures, at 510 eV (570 for ωB97M-V). D3 is the dftd3 library's, with zero damping for RPBE and Becke–Johnson damping for HSE06. The free adsorbate is in a box, at Γ, relaxed from a conformer that the learned potential OrbMol chose. The DFT code's cutoffs are the middle of a smooth edge, and its single points have its search for lower electronic states. The slab's runs have no spin, and that with the adsorbate was tested for a magnetic state.", "slab": "The slab was cut from the bulk crystal, with 2 layers of five planes, of which the lowest is held. Its back is bare and relaxed. Its cell has 54 O and 36 La, and one adsorbate on one side, which is 0.83 per nm².", "search": "The learned potential PET-MAD with D3 and another learned potential proposed poses from 240 starts and 48 further moves. DFT took a few steps in 10 trials, and went on to relax 4. The search was for the whole molecule, and didn't look for its reactions, whose products may lie much lower. Starts were put in contact, so a barrier may lie between the gas and a structure here.", "known_errors": "Against 25 measured energies of small molecules on bare MgO, TiO₂ and ZnO, r²SCAN+rVV10 passed our check. It missed them by 0.12 eV on average (20% of their mean), always binding too strongly, and changes between like cases by 0.08 eV (23%). The other methods' errors in the energies were 9% in rev-vdW-DF2, 17% in RPBE-D3, 24% in HSE06-D3 and 19% in ωB97M-V. None of those adsorbates had Si, so this case counts as unchecked. In 76 adsorptions of molecules on silicon and, less often, its oxide and nitride, mostly weak ones, the mean differences from our values corrected to CCSD(T) were 8% (0.05 eV) for r²SCAN+rVV10, 10% for rev-vdW-DF2, 12% for ωB97M-V, 15% for RPBE-D3 and 17% for HSE06-D3. In 70 random cases, two searches that were at least as thorough as this one differed by over 0.05 eV in five (by up to 1.2 eV, or about 50%), and in a sixth only one of them found a minimum with the molecule whole. So a lower structure is missed in a few per cent or more. In 25 cases, 1.3 to 2 times the area moved the energy by 0.02 eV on average (1%), and 0.19 at most. In 27 cases on nine crystalline faces, a slab half as thick again moved it by 0.01 eV on average (1%) and 0.08 at most, but on rutile TiO₂(110) the thickness moved it by up to 0.3 eV (12%).", "adsorption_energy_eV": {"r²SCAN+rVV10": -1.15, "rev-vdW-DF2": -0.79, "RPBE-D3": -0.72, "HSE06-D3": -1.54, "ωB97M-V": -1.18}, "agreement": "The 5 functionals agree on the sign. They span 0.82 eV, or 71% of r²SCAN+rVV10's value.", "log10_of_the_desorption_rate_per_s": {"about": "Only an estimate, which takes the binding energy for the barrier. Its prefactor of 1e16 per second is assumed, and could be off by two or three powers of ten. Each 0.1 eV of error in the energy is about another, and r²SCAN+rVV10 mostly binds too strongly, so the true rate is probably higher, and may lie outside the range. A reaction may come first.", "150 °C": {"r²SCAN+rVV10": 2, "range_over_the_functionals": [-2, 7]}, "300 °C": {"r²SCAN+rVV10": 6, "range_over_the_functionals": [2, 10]}}, "in_r²SCAN+rVV10": {"geometry": {"about": "A bond here is a distance within 0.4 Å of the sum of two covalent radii, or 0.3 Å with H.", "binding": "2 of its N are each bonded to 1 La of the surface; its Si is bonded to 1 O of the surface.", "bonds_to_the_surface": {"adsorbate N (which had bonds to 2 C and 1 Si) to surface La (which had bonds to 6 O)": {"ang": [2.61, 2.62], "bond_index_ICOBI": [0.4, 0.4]}, "adsorbate Si (which had bonds to 2 C and 2 N) to surface O (which had bonds to 3 La)": {"ang": [1.71], "bond_index_ICOBI": [0.71]}}, "height_of_its_lowest_N_over_the_outermost_O_ang": 2.02, "its_most_changed_bonds_free_and_adsorbed_ang": {"Si–N": [[1.724, 1.989], [1.724, 1.983]], "Si–C": [[1.871, 1.899], [1.871, 1.895]], "C–N": [[1.445, 1.457], [1.445, 1.457], [1.448, 1.457], [1.448, 1.457]]}, "largest_move_in_the_slab_but_for_H_ang": {"O": 0.56}, "shortest_distance_to_its_periodic_images_ang": 4.06}, "parts_of_the_energy_eV": {"straining_the_slab": 0.95, "straining_the_adsorbate": 4.0, "between_its_periodic_images_without_the_slab": -0.01, "joining_the_two_in_those_shapes": -6.09}, "rVV10's_term_within_the_whole_eV": -0.78, "bader_charges_e": {"net_on_the_adsorbate's_atoms": 0.06, "at_its_closest_bonds_before_and_after": {"adsorbate N (which had bonds to 2 C and 1 Si)": [-1.53, -1.33], "surface La (which had bonds to 6 O)": [2.09, 2.08], "adsorbate Si (which had bonds to 2 C and 2 N)": [3.09, 3.07], "surface O (which had bonds to 3 La)": [-1.38, -1.55]}}, "dipole_of_the_free_adsorbate_debye": 0.06, "shift_of_the_vacuum_level_on_adsorption_eV": 0.14, "other_relaxed_structures": [{"binding": "2 of its N are each bonded to 1 La of the surface.", "closest_bonds": ["adsorbate N (which had bonds to 2 C and 1 Si) to surface La (which had bonds to 6 O), 2.89 Å", "adsorbate N (which had bonds to 2 C and 1 Si) to surface La (which had bonds to 6 O), 2.89 Å"], "energy_from_the_same_zero_eV": -1.11}, {"binding": "Its H is near enough to the surface's La for a long or partial bond.", "closest_bonds": ["adsorbate H (which had bonds to 1 C) to surface La (which had bonds to 6 O), 2.84 Å"], "energy_from_the_same_zero_eV": -0.74}], "structure": {"about": "In Å, from the slab's nearest atom, with z along the outward normal.", "cell_ang": [[11.786, 0.0, 0.0], [-5.893, 10.207, 0.0], [0.0, 0.0, 31.0]], "adsorbate": ["Si 0.01 -0.67 1.58", "C 0.02 0.25 3.23", "H 0.90 -0.01 3.82", "H 0.03 1.33 3.12", "H -0.86 0.00 3.83", "C 0.00 -2.56 1.71", "H -0.88 -3.02 1.27", "H 0.01 -2.83 2.77", "H 0.89 -3.02 1.26", "C -2.47 0.76 1.66", "N -1.97 -0.60 1.46", "C -2.79 -1.47 2.29", "H -2.39 1.09 2.71", "H -1.92 1.49 1.06", "H -3.53 0.82 1.38", "H -2.67 -1.26 3.37", "H -2.55 -2.52 2.13", "H -3.85 -1.33 2.06", "C 2.49 0.75 1.64", "N 1.99 -0.60 1.44", "C 2.81 -1.49 2.26", "H 1.94 1.48 1.05", "H 3.56 0.81 1.35", "H 2.43 1.07 2.69", "H 2.57 -2.53 2.09", "H 2.71 -1.28 3.33", "H 3.88 -1.35 2.01"], "nearest_atoms_of_the_slab": ["O 0.00 0.00 0.00", "O 1.99 -3.48 -0.70", "O -2.01 -3.48 -0.69", "O -4.01 -0.03 -0.86", "O 3.99 -0.03 -0.91", "O 1.96 3.38 -0.57", "O -1.97 3.37 -0.58", "La 2.00 -1.17 -1.11", "La -2.01 -1.17 -1.09", "La 3.95 2.29 -1.19", "La -3.97 2.28 -1.18", "La -0.01 2.25 -1.15", "La -0.01 -4.58 -1.17", "O 1.74 1.07 -2.59", "O -1.77 1.06 -2.58", "La 5.89 -1.27 -1.26", "O 5.88 -3.47 -0.49"]}}, "orbital_levels_from_the_vacuum_eV": {"about": "A thin slab's edges differ from a thick crystal's, and may be those of either face. An empty level within 1.2 eV of the vacuum is left out.", "r²SCAN+rVV10": {"clean_slab_over_the_whole_zone": {"highest_filled": -5.74, "lowest_empty": -1.34}, "free_adsorbate": {"highest_filled": -4.92}, "clean_slab_on_the_mesh": {"highest_filled": -5.81, "lowest_empty": -1.34}, "with_the_adsorbate_on_the_mesh": {"highest_filled": -4.9, "lowest_empty": -1.51, "shares_of_those_on_the_adsorbate": [0.93, 0.02]}}, "HSE06": {"clean_slab_over_the_whole_zone": {"highest_filled": -6.36}, "free_adsorbate": {"highest_filled": -5.62}, "clean_slab_on_the_mesh": {"highest_filled": -6.44}, "with_the_adsorbate_on_the_mesh": {"highest_filled": -5.48, "shares_of_those_on_the_adsorbate": [0.94]}}}, "runs_below": "They are those on the slab with its adsorbate, and any that ran out of memory. The references' had like inputs, and are left out with their warnings. The first steps were stopped after six on purpose, which the DFT code can call a failure.", "run_times": ["relaxations with a learned potential, and not DFT (117 atoms): 39 s on one shared H100.", "search for poses with the learned potential PET-MAD-S 1.6.0 and D3 (117 atoms): 1,277 s on 16 vCPUs (Intel Xeon).", "r²SCAN+rVV10 first steps from several poses in the DFT code, 3 runs (117 atoms): 293 to 872 s each on 8 vCPUs (AMD EPYC, Intel Xeon).", "r²SCAN+rVV10 relaxation, 3 runs (117 atoms): 292 to 366 s each on 8 vCPUs (Intel Xeon).", "r²SCAN+rVV10 single point, 3 runs (117 atoms): 163 to 392 s each on 8 vCPUs (AMD EPYC, Intel Xeon).", "rev-vdW-DF2 and RPBE single points (117 atoms): 66 s on 8 vCPUs (AMD EPYC).", "HSE06 single point (117 atoms): 531 s on 8 vCPUs (AMD EPYC).", "run in the DFT code that needed more memory: 457 s on 8 vCPUs (AMD EPYC).", "ωB97M-V single point (117 atoms): 598 s on 16 vCPUs (AMD EPYC)."]}